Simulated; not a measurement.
{"property": "core-level binding energies and their shifts (XPS)", "surface": "bare Si₀.₅Ge₀.₅(100), with buckled dimers (p(2×2))", "species": "GaEt3 (triethylgallium), after a reaction on the surface. It is split into C4H10Ga (bonded to the surface's Ge) and C2H5 (bonded to the surface's Si). Within the adsorbate 1 Ga–C bond opened.", "structure_from": "r²SCAN+rVV10 in our DFT code relaxed it, after a search with a learned potential. That search was for the whole adsorbate and met this product on the way, so other products may lie lower, and the barrier to it wasn't calculated. In that functional it lies at -2.90 eV from the clean slab and the free adsorbate.", "series": ["Core levels of the products of the adsorption of GaEt3 on the bare (100) faces of group IV, changing the crystal", "Core levels of the products of the adsorption of GaEt3 on Si₀.₅Ge₀.₅(100), changing how the surface is ended"], "slab": "The slab was cut from the bulk crystal, with 7 atomic layers and an H-capped back. The lowest 2 layers and their H are held. Here its cell has 28 Si, 28 Ge, 31 H, Ga and 6 C in all, on 1.22 nm², which makes 0.82 of the added species per nm². The alloy is one random arrangement, with each layer half Ge and every dimer Si–Ge, whereas Ge gathers at a real face.", "definition": "A binding energy is the energy that takes one electron out of that atom's core shell, with the other electrons relaxed and the nuclei held, as in the main line of an X-ray photoelectron spectrum (XPS). It counts from the clean face's vacuum level, with the substrate's own lines held where they are on the clean face, as spectra are aligned in practice. A measured spectrum counts from the sample's Fermi level, and so lies several eV lower, so it's the distances between the lines here, the substrate's included, that compare with one. A shift is this line less the other, so that a positive one is a higher binding energy. Its initial-state part is the change in the depth of the shell's Kohn–Sham level without a hole, and its final-state part is the rest, which is negative where the hole is better screened. Satellites, multiplets and vibrations are left out.", "method": "Plane-wave PAW DFT in VASP 6.6.1, in r²SCAN, HSE06 and PBEsol, all on that one structure, with a cutoff of 450 eV, real-space projectors, Gaussian smearing of 0.05 eV, a shifted 2×2 mesh, and the Coulomb kernel cut off across the vacuum. The PAW files are Si_GW, Ge_d, H, Ga_d and C. Each energy is the difference of two self-consistent total energies, with and without the hole (ΔSCF). The hole is spherical and has no spin, and the rest of the core is frozen. The runs have no spin. The electron leaves the slab. Our own classical correction turns the thin slab, with a hole in every cell, into a thick solid with one hole. It treats the hole as a charge in a layered dielectric (after Komsa and Pasquarello, Phys. Rev. Lett. 110, 095505, 2013), whose permittivity is the slab's own answer to a field in r²SCAN. With a hole the bands' fillings are held, with few or no empty bands, so VASP's warnings of too few bands and of their order are expected. The energy is minimised until a step gains under 3 meV, or for at most 16 steps (twice, if those still gain over 30), in PBEsol from the ground state's orbitals, and then in each other functional from the last one's. That aims at the state which grows out of the ground state, though where the hole pulls an empty level down, electrons can drift into it. Ge's 3d shell is in the valence, so a hole in its 3p shell stands in for one in 3d. HSE06 took one point of that mesh, plus r²SCAN's change from there to the whole mesh. Charges are Bader's, from critic2, and count the hole's own. They're only a rough guide to a shift, since a hole makes its atom's basin swell, and the border between two atoms of one element moves easily. So a species' gain of Bader electrons overstates what the hole draws from the slab, most of all where its atom is bonded to the surface. A bond here is a distance within about 0.4 Å of the sum of two covalent radii.", "scale": "The calculation gives only differences, so each functional is made to match one measured line of each element, which no shift depends on: Ga 2p3/2 at 1116.4 eV from the Fermi level in gallium (as given by the X-Ray Data Booklet), with HSE06 made to match r²SCAN on GaMe3 gas instead; C 1s at 290.84 eV in CH4 gas (as given by Wang and Chong, 2025); Ge 3d5/2 at 36.85 eV in GeH4 gas (our estimate from the unresolved doublet's 36.9 eV in Perry and Jolly, 1973, on a later calibration); Si 2p3/2 at 107.1 eV in SiH4 gas (our estimate from the 107.3 eV that Ozaki et al., 2016 give for Si 2p, which we take for the doublet's centre). ", "known_errors": "Our lab check was on bare and ended faces of Si, Ge, diamond and SiC, small organic molecules on Si and Ge, and bare III–V faces. r²SCAN missed 31 measured shifts between two lines of one element in one sample by 0.12 eV on average, or 25% of their mean size (HSE06 by 0.12 eV and PBEsol by 0.14 eV), and by 0.6 at most, and had the right sign in 24 of the 25 of 0.2 eV or more. It missed 6 distances between lines of unlike elements by 0.17 eV on average, or 0.06% (HSE06 by 0.16 eV and PBEsol by 0.24 eV), and by 0.3 at most. In a change of those from one species or surface to another it missed by 0.23 eV, or 25% of the changes' mean size. That met our own marks. It had no case like this one, with such a species on this sort of substrate, so these values' errors may be larger. The scale of Ga is set in a metallic crystal, and carries over to other materials less well. On such scales r²SCAN's binding energies of gases were off from measurements by -0.1 to +0.1 eV for Sn, -1.2 to -0.3 eV for Ti, -1.1 to -0.3 eV for Cr, +0.3 to +0.4 eV for Fe and +0.2 to +0.9 eV for Co (at most 0.3%), and no other element was tested. A distance between such a line and another element's has that error too, and shifts between like compounds should be surer. On the molecules by which we chose the PAW files, r²SCAN's shifts differed on average from those of all-electron PySCF, whose whole core relaxes, by 0.04 eV for Ga (2%; 4 molecules; 0.29 eV in the final-state part alone), 0.05 eV for C (1%; 10 molecules; 0.03 eV in the final-state part alone), 0.04 eV for Ge (1%; 5 molecules; 0.10 eV in the final-state part alone) and 0.18 eV for Si (7%; 6 molecules; 0.11 eV in the final-state part alone). In tests on a few insulators and semiconductors, a line moved by 0.03 eV on average and 0.16 at most with the holes twice as far apart, at the same coverage (21 holes, in PBEsol); by 0.03 eV on average and 0.10 at most with a thicker slab (9 holes, in PBEsol); by 0.01 eV on average and 0.08 at most with a finer k-mesh (15 holes, in PBEsol); by 0.03 eV on average and 0.13 at most with a cutoff of 600 eV and exact projectors (9 holes, in r²SCAN). Between our thin slabs of one compound, the distance of the substrate's own lines from each other varies by up to about 0.4 eV (0.7 in SrTiO₃). No shift of a surface species from a free molecule was checked against measurements, and such a one also has the error of the face's vacuum level. The lines are for this coverage, and include the field of the species in the other cells. In three PBEsol tests outside metals, a quarter of the coverage moved a line by 0.14 to 0.37 eV, or 14 to 27% of the species' change to the vacuum level. A line also depends on its structure: bonds 0.02 Å shorter moved one molecule's Hf 4f by 0.22 eV.", "substrate": {"about": "Its own lines are of a hole on one atom near the clean slab's middle, which is only 4 Å under its outermost atoms, moved by their initial-state shifts to the mean of that element's atoms there.", "binding_energy_eV": {"Si 2p3/2": {"r²SCAN": 104.21, "HSE06": 104.23, "PBEsol": 104.29}, "Ge 3d5/2": {"r²SCAN": 33.92, "HSE06": 33.94, "PBEsol": 33.93}}, "standard_deviation_of_those_atoms'_levels_in_r²SCAN_eV": {"Si": 0.13, "Ge": 0.08}, "electronic_permittivity_in_the_slab's_middle_in_r²SCAN": 14.3, "change_of_the_vacuum_level_from_the_clean_face's_in_r²SCAN_eV": -0.65}, "lines": [{"line": "Ga 2p3/2", "atom": "Ga1", "which_is": "Ga in C4H10Ga, bonded to 2 C, and to Ge of the surface", "atoms_like_it_with_itself": 1, "bond_lengths_ang": {"C": [1.97, 1.97], "surface Ge": [2.42]}, "height_over_the_clean_face's_outermost_heavy_atom_ang": 1.5, "binding_energy_eV": {"r²SCAN": 1121.92, "HSE06": 1121.93, "PBEsol": 1121.72}, "shifts": [{"from": "free GaEt3's Ga bonded to 3 C", "eV": {"r²SCAN": -0.84, "HSE06": -0.84, "PBEsol": -0.95}, "initial-state_part_in_r²SCAN_eV": 1.37, "final-state_part_in_r²SCAN_eV": -2.21}], "in_r²SCAN": {"bader_charge_without_and_with_the_hole_e": [0.97, 0.99], "species'_gain_of_bader_electrons_with_the_hole": 0.61, "correction_for_the_hole's_images_already_included_eV": 2.55}}, {"line": "C 1s", "atom": "C2", "which_is": "C in C2H5, bonded to 2 H and C, and to Si of the surface", "atoms_like_it_with_itself": 1, "bond_lengths_ang": {"H": [1.1, 1.1], "C": [1.53], "surface Si": [1.89]}, "height_over_the_clean_face's_outermost_heavy_atom_ang": 1.4, "binding_energy_eV": {"r²SCAN": 288.86, "HSE06": 288.84, "PBEsol": 288.88}, "shifts": [{"from": "free GaEt3's C bonded to 2 H, C and Ga", "eV": {"r²SCAN": -0.63, "HSE06": -0.67, "PBEsol": -0.73}, "initial-state_part_in_r²SCAN_eV": 1.06, "final-state_part_in_r²SCAN_eV": -1.69}], "in_r²SCAN": {"bader_charge_without_and_with_the_hole_e": [-0.68, -1.36], "species'_gain_of_bader_electrons_with_the_hole": 0.25, "correction_for_the_hole's_images_already_included_eV": 2.6}}, {"line": "C 1s", "atom": "C3", "which_is": "C in C4H10Ga, bonded to 2 H, C and Ga", "atoms_like_it_with_itself": 2, "bond_lengths_ang": {"H": [1.09, 1.1], "C": [1.53], "Ga": [1.97]}, "height_over_the_clean_face's_outermost_heavy_atom_ang": 2.4, "binding_energy_eV": {"r²SCAN": 288.79, "HSE06": 288.79, "PBEsol": 288.82}, "shifts": [{"from": "free GaEt3's C bonded to 2 H, C and Ga", "eV": {"r²SCAN": -0.7, "HSE06": -0.72, "PBEsol": -0.78}, "initial-state_part_in_r²SCAN_eV": 1.03, "final-state_part_in_r²SCAN_eV": -1.73}], "in_r²SCAN": {"bader_charge_without_and_with_the_hole_e": [-0.34, -1.18], "species'_gain_of_bader_electrons_with_the_hole": 0.33, "correction_for_the_hole's_images_already_included_eV": 2.8}}, {"line": "C 1s", "atom": "C4", "which_is": "C in C2H5, bonded to 3 H and C", "atoms_like_it_with_itself": 1, "bond_lengths_ang": {"H": [1.09, 1.09, 1.09], "C": [1.53]}, "height_over_the_clean_face's_outermost_heavy_atom_ang": 1.5, "binding_energy_eV": {"r²SCAN": 289.4, "HSE06": 289.37, "PBEsol": 289.33}, "shifts": [{"from": "free GaEt3's C bonded to 3 H and C", "eV": {"r²SCAN": -0.93, "HSE06": -0.97, "PBEsol": -1.01}, "initial-state_part_in_r²SCAN_eV": 0.83, "final-state_part_in_r²SCAN_eV": -1.76}], "in_r²SCAN": {"bader_charge_without_and_with_the_hole_e": [0.0, -1.12], "species'_gain_of_bader_electrons_with_the_hole": 0.15, "correction_for_the_hole's_images_already_included_eV": 2.66}}, {"line": "C 1s", "atom": "C5", "which_is": "C in C4H10Ga, bonded to 3 H and C", "atoms_like_it_with_itself": 2, "bond_lengths_ang": {"H": [1.09, 1.09, 1.09], "C": [1.53]}, "height_over_the_clean_face's_outermost_heavy_atom_ang": 1.9, "binding_energy_eV": {"r²SCAN": 289.51, "HSE06": 289.49, "PBEsol": 289.42}, "shifts": [{"from": "free GaEt3's C bonded to 3 H and C", "eV": {"r²SCAN": -0.82, "HSE06": -0.84, "PBEsol": -0.92}, "initial-state_part_in_r²SCAN_eV": 0.86, "final-state_part_in_r²SCAN_eV": -1.68}], "in_r²SCAN": {"bader_charge_without_and_with_the_hole_e": [0.07, -1.11], "species'_gain_of_bader_electrons_with_the_hole": 0.18, "correction_for_the_hole's_images_already_included_eV": 2.75}}, {"line": "Ge 3d5/2", "atom": "Ge6", "which_is": "surface Ge bonded to 3 Si, and to Ga of the species", "atoms_like_it_with_itself": 1, "bond_lengths_ang": {"Si": [2.41, 2.44, 2.46], "species Ga": [2.42]}, "height_over_the_clean_face's_outermost_heavy_atom_ang": -0.3, "binding_energy_eV": {"r²SCAN": 33.79, "HSE06": 33.85, "PBEsol": 33.82}, "shifts": [{"from": "the substrate's own line", "eV": {"r²SCAN": -0.12, "HSE06": -0.09, "PBEsol": -0.11}, "initial-state_part_in_r²SCAN_eV": -0.19, "final-state_part_in_r²SCAN_eV": 0.07}], "in_r²SCAN": {"bader_charge_without_and_with_the_hole_e": [-0.37, -0.94], "correction_for_the_hole's_images_already_included_eV": 2.38}}, {"line": "Si 2p3/2", "atom": "Si7", "which_is": "surface Si bonded to 3 Ge, and to C of the species", "atoms_like_it_with_itself": 1, "bond_lengths_ang": {"Ge": [2.4, 2.41, 2.44], "species C": [1.89]}, "height_over_the_clean_face's_outermost_heavy_atom_ang": -0.4, "binding_energy_eV": {"r²SCAN": 104.24, "HSE06": 104.26, "PBEsol": 104.31}, "shifts": [{"from": "the substrate's own line", "eV": {"r²SCAN": 0.03, "HSE06": 0.04, "PBEsol": 0.02}, "initial-state_part_in_r²SCAN_eV": -0.12, "final-state_part_in_r²SCAN_eV": 0.15}], "in_r²SCAN": {"bader_charge_without_and_with_the_hole_e": [1.03, -0.02], "correction_for_the_hole's_images_already_included_eV": 2.37}}], "agreement_of_the_functionals": {"shifts_whose_sign_they_agree_on": 5, "shifts_whose_sign_they_disagree_on": 0, "other_shifts_within_0.1_eV_of_zero_in_one_or_more": 2, "their_mean_span": "0.08 eV, or 13% of the shifts' mean size"}, "clean_face's_top_atoms'_binding_energies_in_r²SCAN_eV": ["Ge bonded to Si and 2 Ge, 0.0 Å deep: 33.40", "Si bonded to 3 Ge, 0.9 Å deep: 104.36", "Ge bonded to 2 Si and Ge, 0.0 Å deep: 33.38", "Ge bonded to 3 Si, 0.1 Å deep: 33.32", "Si bonded to Si and 2 Ge, 0.9 Å deep: 104.31", "Si bonded to 2 Si and Ge, 0.9 Å deep: 104.28", "Ge bonded to Si and 3 Ge, 1.5 Å deep: 33.81", "Si bonded to Si and 3 Ge, 1.6 Å deep: 104.17"], "structure": {"about": "In Å, with z along the outward normal. The atoms with lines are numbered, and the rest of the species and the slab's nearest atoms follow.", "cell_ang": [[11.067, 0.0, 0.0], [0.0, 11.067, 0.0], [0.0, 0.0, 23.0]], "atoms": ["Ga1 0.00 0.00 0.00", "C2 3.73 -2.43 -0.03", "C3 -0.67 -1.60 0.94", "C4 4.82 -3.49 0.09", "C5 0.30 2.89 0.42", "Ge6 1.60 -0.28 -1.79", "Si7 3.35 -1.99 -1.83", "H 5.75 -3.15 -0.36", "H 5.03 -3.74 1.14", "H 4.53 -4.42 -0.41", "H 4.02 -1.51 0.48", "H 2.80 -2.78 0.43", "C -2.19 -1.72 0.85", "H -2.54 -1.84 -0.18", "H -2.56 -2.58 1.42", "H -2.69 -0.83 1.24", "H -0.35 -1.50 1.98", "H -0.18 -2.50 0.56", "C -0.76 1.80 0.29", "H 0.95 2.72 1.29", "H 0.96 2.92 -0.45", "H -0.14 3.88 0.53", "H -1.40 1.99 -0.58", "H -1.42 1.78 1.16", "Ge 5.20 -0.98 -2.99", "Ge 2.41 -3.81 -3.09", "Si 2.52 1.54 -3.06", "Si -0.20 -1.19 -3.20", "Si -2.33 -7.38 -2.36", "Si -0.99 -3.23 -2.35", "Ge -4.02 -5.86 -1.46", "Si -3.17 -9.40 -3.15", "Ge 0.71 -4.76 -1.48", "Ge -0.23 -6.53 -2.99", "Ge -3.12 -4.04 -2.95"]}, "run_times": ["the ground state of a slab in VASP, in PBEsol and then r²SCAN, with its answer to a field (94 atoms): 854 s on 16 vCPUs (AMD EPYC).", "the ground state of a slab in VASP, in PBEsol and then r²SCAN and then HSE06 (94 atoms): 1,727 s on 16 vCPUs (AMD EPYC).", "a core hole of a slab in VASP, in PBEsol and then r²SCAN, 7 runs (94 atoms): 323 to 538 s each on 16 vCPUs (AMD EPYC, Intel Xeon).", "a core hole of a slab in VASP, in PBEsol and then r²SCAN and then HSE06, 7 runs (94 atoms): 663 to 1,111 s each on 16 vCPUs (AMD EPYC, Intel Xeon)."]}